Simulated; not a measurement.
{"formula": "PdPt12Sn3", "space_group": "P4/mmm", "property": "Bader charges", "method": {"name": "r²SCAN, with Bader's analysis of the density", "program": "our DFT code", "known_error": "In our tests on over 100 crystals, our DFT code's and VASP's mean charges of an element differed by 0.01 e in the median, and by about 0.3 e at most, in perchlorates, where our DFT code's match a calculation with all the electrons."}, "notes": ["Sites are numbered by element in the order of the structure's list, and are given only where an element's atoms differ by 0.05 e or more.", "A Bader charge is not an oxidation state: in a salt it's usually smaller, and in an alloy it also counts how the atoms share the space.", "Our own script averages the atoms' charges, and gives any maximum of the density on a bond between two like atoms of a non-metal or metalloid to those atoms.", "Electrons between the atoms, as in an electride, count as an atom's unless the density has a maximum there.", "The values leave out spin–orbit coupling."], "structure": {"cell": {"a": 3.997, "c": 16.041}, "sites": [["Pd", "1a", 0, 0, 0], ["Pt", "1c", 0.5, 0.5, 0], ["Pt", "1d", 0.5, 0.5, 0.5], ["Pt", "2h", 0.5, 0.5, 0.2494], ["Pt", "4i", 0, 0.5, 0.1222], ["Pt", "4i", 0, 0.5, 0.3735], ["Sn", "1b", 0, 0, 0.5], ["Sn", "2g", 0, 0, 0.243]], "relaxed_in": "r²SCAN", "starting_structure": "a calculated one from the Alexandria database"}, "values": {"mean_charges_e": {"Pd": 0.16, "Pt": -0.33, "Sn": 1.26}, "charges_of_unlike_sites_e": {"Pt1": -0.09, "Pt2": -0.43, "Pt3": -0.41, "Pt4": -0.26, "Pt5": -0.39}, "mean_basin_volumes_Å3": {"Pd": 13.9, "Pt": 16.9, "Sn": 13.3}}, "ground_state": {"method": "r²SCAN", "program": "our DFT code", "energy_above_hull_meV_per_atom": 28, "magnetic_order": "none"}, "run_times": {"this_property": ["Our DFT code, r²SCAN single point with Bader charges (16 atoms, 864 k-points): 41 s on 16 vCPUs (Intel Xeon)."]}}